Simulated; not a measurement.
{"step": "MoOI2* → MoOI* + I*", "face": "tetragonal MoSi₂(110)", "about": "Part of a network of reactions for the thermal atomic layer deposition of MoSi2 on itself. The slab was cut from the crystal at rev-vdW-DF2's lattice (a = 3.215, c = 7.867 Å), and is 6.8 Å thick, with its lowest 50% of atoms held and Mo and Si outermost. In rev-vdW-DF2 its surface energy is 8% above that of the lowest face that was tried, (112), at chemical potentials midway between those of the film's equilibria with its two neighbouring solids. In rev-vdW-DF2's tests of this slab with Cl, CO and an adatom, a finer k-mesh than the energies' moved an energy of adsorption by up to 0.005 eV (0.2%), a wider cell (where the site was the same) by 0.007 eV (0.3%), and more held layers by 0.04 eV (2.1%), where the percentages are of those energies' mean size. The film is taken to be this form of the crystal, though it may grow in another, or be amorphous.", "method": "Plane-wave PAW DFT in our DFT code. rev-vdW-DF2 made the structures and vibrations, from starts that learned potentials proposed, and r²SCAN+rVV10, optB88-vdW and RPBE are single points on those structures. optB88-vdW is close kin to rev-vdW-DF2, so their agreement shows little, and RPBE has no dispersion, so it binds large fragments too weakly. A star marks what is adsorbed. Each fragment is alone in its cell on a clean face, where a film that grows is crowded and rough. Energies are electronic, with no zero-point energy unless they say so. The slab is Mo28Si56, with its lowest 42 atoms held, in a cell of 1.25 nm² by 22.5 Å, with a dipole correction. Its k-mesh is 2×2 shifted for structures and 3×3 for energies, which are extrapolated from a Gaussian smearing of 0.2 eV. Each energy had a search for lower electronic states. rev-vdW-DF2's also tested for a magnet, and the other methods have spin only where it found one. Wavenumbers are with the slab held still, so by the reduced mass the stretch of a bond to one of its atoms is too low, by up to about half where that atom is much the lighter. Reactants and products are each at their lowest found, and apart, from runs that aren't among those timed here. Atoms count as bonded within 1.22 times the sum of their covalent radii plus 0.1 Å, and hollows of different stacking aren't told apart.", "search": "The learned potential PET-MAD began 18 scans and 40 guesses with the bonds half made, and refined the lowest, which it also tried at 24 other places. Another learned potential climbed from 32 copies of the lowest tops. DFT tried 2 of the lowest paths, and a lower one may exist. Moves between sites and conformers are taken to be faster than the step. One calculator jumped between all these structures, which is the likely cause of any warning on its trajectory's energy.", "known_errors": ["Against 15 barriers of small molecules on Ru, Rh, Ir and NiAl, derived from measurements (three are those of functionals that match molecular beams, one of them RPBE), the mean absolute error was 0.41 eV (46% of the mean size) in rev-vdW-DF2, 0.50 (55%) in r²SCAN+rVV10, 0.35 (39%) in optB88-vdW and 0.16 (18%) in RPBE. On average rev-vdW-DF2 put the 7 from the gas 0.56 eV (77%) too low, the 5 splittings on the surface 0.29 eV (31%) too low and the 3 recombinations 0.28 eV (22%) too high. In rev-vdW-DF2, 29 differences between them of over 0.2 eV (0.87 on average) were 58% off, and 86% had the right sign. So rev-vdW-DF2 missed our pass mark (0.2 eV and 25%, with differences under 50% off and 85% right in sign). RPBE met it. Trends between faces are barely tested. No measured case had a halogen, a precursor or a large ligand, or was on Mo or a silicide.", "In all 26 whole reactions that were checked against tabulated enthalpies (of metal halides, carbonyls and RuO₄), all four methods put the way from the gaseous precursor to the film too far uphill, by a mean 1.6 to 1.9 eV a molecule (47% to 57% of the mean size). Their spread doesn't show this error, and how it's shared among the steps is unknown.", "A random 162 steps were searched again on PET-MAD alone, about three times as hard and from another seed. In rev-vdW-DF2 its top was over 0.1 eV lower (about 14% of a typical barrier) in 24, and that much higher in 11. Only 10 of the lower ones were converged saddles that lead to the products, and those were at most 0.5 eV lower.", "As a test of the program alone, VASP made r²SCAN+rVV10 single points on the same structures for 1099 steps of smaller fragments without spin. Its barriers differed from our DFT code's by a mean 0.004 eV (0.6% of their mean size), and by at most 0.03."], "outcome": "The top is a saddle that was converged on DFT's forces, with a negative curvature along its mode. DFT relaxations from its two sides gave the structures before and after it. Those could stop at 0.05 eV/Å, so either may be a shelf and no true minimum.", "top_above_the_reactants_eV": {"rev-vdW-DF2": 0.44, "r²SCAN+rVV10": 0.51, "optB88-vdW": 0.46, "RPBE": 0.38, "range": "0.13 eV, 29% of their mean size (0.07 eV without RPBE)"}, "reaction_energy_eV": {"rev-vdW-DF2": 0.36, "r²SCAN+rVV10": 0.38, "optB88-vdW": 0.36, "RPBE": 0.06, "range": "0.32 eV, 110% of their mean size (0.02 eV without RPBE)", "signs": "agree"}, "rates": {"about": "By transition-state theory, at kT/h over the highest in free energy of the top and the two sides, with no tunnelling, diffusion or count of equivalent paths. Where two fragments meet, a constant is per site, and is to be multiplied by both coverages. The adsorbate's atoms vibrate harmonically on a rigid slab, with imaginary modes and those under 50 cm⁻¹ raised to that, which understates the entropy of what is loosely bound.", "°C": [200, 300, 400], "forward": {"rev-vdW-DF2_zero_point_change_to_the_top_eV": -0.01, "rev-vdW-DF2_prefactor_over_the_top_at_300_°C_per_s": "2.6e+12", "log10_rate_constant_per_s": {"rev-vdW-DF2": [7.8, 8.7, 9.2], "r²SCAN+rVV10": [7.1, 8.1, 8.7], "optB88-vdW": [7.6, 8.4, 9.0], "RPBE": [8.5, 9.2, 9.7], "range": [1.4, 1.1, 1.0], "range_without_RPBE": [0.7, 0.6, 0.5]}}, "backward": {"rev-vdW-DF2_zero_point_change_to_the_top_eV": 0.0, "rev-vdW-DF2_prefactor_over_the_top_at_300_°C_per_s": "6.3e+11", "log10_rate_constant_per_s": {"rev-vdW-DF2": [11.0, 11.1, 11.2], "r²SCAN+rVV10": [10.4, 10.7, 10.8], "optB88-vdW": [10.7, 10.9, 11.0], "RPBE": [8.4, 9.0, 9.4], "range": [2.6, 2.1, 1.8], "range_without_RPBE": [0.6, 0.4, 0.4]}}}, "in_rev-vdW-DF2": {"apart": {"MoOI2*": "Mo to 2 Mo and 2 Si; I to 1 Mo (×2); O to 1 Mo and 1 Si", "MoOI*": "Mo to 2 Mo and 2 Si; I to 1 Mo; O to 1 Mo", "I*": "I to 1 Mo"}, "along_the_path": {"before": {"eV_against_the_top_on_the_structures_mesh": -0.02, "parting_Mo1–I3_Å": 3.14, "bonded": "Mo to 2 Mo and 2 Si; I to 1 Mo; I to 1 Mo and 1 Si; O to 1 Mo and 1 Si"}, "top": {"eV_against_the_top_on_the_structures_mesh": 0.0, "parting_Mo1–I3_Å": 3.6, "bonded": "Mo to 2 Mo and 2 Si; I to 1 Mo (×2); O to 1 Mo and 1 Si"}, "after": {"eV_against_the_top_on_the_structures_mesh": -0.01, "parting_Mo1–I3_Å": 4.16, "bonded": "Mo to 2 Mo and 2 Si; I to 1 Mo (×2); O to 1 Mo and 1 Si"}}, "at_the_top": {"bonds_to_the_slab_Å": {"Mo1–Si(s)": [2.32, 2.42], "Mo1–Mo(s)": [2.69, 3.15], "I2–Mo(s)": [2.85], "I3–Mo(s)": [2.84], "O4–Si(s)": [1.78], "O4–Mo(s)": [2.12]}, "own_bonds_Å": {"Mo1–I2": 2.76, "Mo1–O4": 2.05}, "bader_charge_e": -1.66, "bader_charges_e": {"Mo1": 0.45, "I2": -0.4, "I3": -0.38, "O4": -1.32}, "work_function_eV": {"clean": 4.45, "with_it": 4.65}, "d_band_centre_of_the_bonded_atoms_when_clean_eV": -0.11, "largest_move_of_a_slab_atom_Å": 0.38, "wavenumbers_cm-1": "13 34 49 75 107 109 164 180 242 357 459 467", "structure_Å": "Mo1 0.00 0.00 1.73; I2 2.46 0.58 2.84; I3 1.19 -3.27 2.67; O4 -1.98 0.47 1.45; Si(s) 0.14 1.36 -0.14; Si(s) 0.82 -1.53 0.03; Mo(s) 2.56 0.58 -0.01; Mo(s) -1.73 -0.99 -0.07; Mo(s) 1.70 -3.90 -0.05; Si(s) -2.57 1.61 0.22"}}, "doubts": ["Some of these results are doubtful; see the notes after them."], "notes_on_the_results": {"doubts": ["On a rigid slab the saddle has no imaginary mode, so its lowest one is left out of the rates."]}, "run_times": ["a search for a fragment's poses with the learned potential PET-MAD (88 atoms): 358 s on 16 vCPUs (AMD EPYC).", "a search for a step's saddles with the learned potential PET-MAD (88 atoms): 898 s on 16 vCPUs (Intel Xeon).", "rev-vdW-DF2 search for a saddle and its ends in our DFT code, with the learned potential PET-MAD choosing the steps (88 atoms): 2,004 s on 16 vCPUs (Intel Xeon).", "rev-vdW-DF2 relaxation of a slab in our DFT code (84 atoms): 23 s on 16 vCPUs (AMD EPYC).", "rev-vdW-DF2 single point on a slab in our DFT code, with a search for lower electronic states, 3 runs (84 to 88 atoms): 35 to 324 s each on 16 vCPUs (AMD EPYC, Intel Xeon).", "r²SCAN+rVV10 single point on a slab in our DFT code, with a search for lower electronic states, 2 runs (84 to 88 atoms): 92 to 251 s each on 16 vCPUs (AMD EPYC, Intel Xeon).", "optB88-vdW single point on a slab in our DFT code, with a search for lower electronic states, 2 runs (84 to 88 atoms): 63 to 206 s each on 16 vCPUs (Intel Xeon).", "RPBE single point on a slab in our DFT code, with a search for lower electronic states, 2 runs (84 to 88 atoms): 33 to 101 s each on 16 vCPUs (AMD EPYC, Intel Xeon).", "searches for saddles and their ends with a learned potential, and not DFT (88 atoms): 18 s on one shared H100.", "rev-vdW-DF2 force constants of an adsorbate by finite differences in our DFT code (88 atoms): 318 s on 16 vCPUs (AMD EPYC)."]}